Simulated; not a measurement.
{"formula": "La3Pd4Si4", "space_group": "Immm", "property": "electric field gradients and quadrupole couplings", "method": {"name": "r²SCAN", "program": "dft", "known_error": "In our tests on 74 crystals, 83 quadrupole couplings of various elements lay typically 10% from the measured ones, and within 25% four times in five, though small ones can be far off."}, "notes": ["The gradients are for atoms at rest. Vzz is the tensor's principal value of largest size. A coupling is the size of eQVzz/h, for the isotope's tabulated quadrupole moment Q (Stone, IAEA, INDC(NDS)-0833, 2021). A site's number counts its element's sites in the structure's order."], "caution": "Some of these results are doubtful; see the notes after them.", "structure": {"cell": {"a": 4.271, "b": 4.294, "c": 24.61}, "sites": [["La", "2a", 0, 0, 0], ["La", "4j", 0.5, 0, 0.3528], ["Pd", "4i", 0, 0, 0.2485], ["Pd", "4j", 0.5, 0, 0.0987], ["Si", "4i", 0, 0, 0.4511], ["Si", "4j", 0.5, 0, 0.1988]], "relaxed_in": "r²SCAN", "starting_structure": "a calculated one from the Materials Project"}, "values": {"sites": {"La1": {"Vzz_1e21_V_per_m2": -3.72, "asymmetry": 0.89, "Vzz_axis": "along a", "isotope": "139La", "quadrupole_coupling_size_MHz": 18.5, "highest_NQR_line_MHz": 3.63}, "La2": {"Vzz_1e21_V_per_m2": -4.91, "asymmetry": 0.78, "Vzz_axis": "along a", "isotope": "139La", "quadrupole_coupling_size_MHz": 24.5, "highest_NQR_line_MHz": 4.9}, "Pd1": {"Vzz_1e21_V_per_m2": null}, "Pd2": {"Vzz_1e21_V_per_m2": null}, "Si1": {"Vzz_1e21_V_per_m2": 1.42, "asymmetry": 0.49}, "Si2": {"Vzz_1e21_V_per_m2": 0.42, "asymmetry": 0.1}}}, "ground_state": {"method": "r²SCAN", "program": "dft", "energy_above_hull_meV_per_atom": 0, "magnetic_order": "none"}, "notes_on_the_results": {"notes": ["In 10²¹ V/m², Vzz comes out as +1.89 (asymmetry 0.06) at Pd1 and +17.0 (asymmetry 0.27) at Pd2. That isn't given as a value, since it's what is left of large parts that cancel, on which our codes have disagreed.", "At Si1 and Si2, a coarser mesh of k-points may change the gradient by up to a quarter, or by 0.04 × 10²¹ V/m² where it is small.", "Where the asymmetry is near 1, Vzz's sign and axis say little."]}, "run_times": {"this_property": ["r²SCAN single point with electric field gradients (11 atoms, 880 k-points): 12 s on 16 vCPUs (AMD EPYC).", "r²SCAN single point with electric field gradients (11 atoms, 400 k-points): 17 s on 4 vCPUs (AMD EPYC).", "Together these used 4.3 vCPU-minutes."]}}